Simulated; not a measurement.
{"formula": "C10H18N2O6", "space_group": "P2_1", "property": "electric field gradients and quadrupole couplings", "method": {"name": "r²SCAN+rVV10", "program": "dft", "known_error": "In our tests on 74 crystals, 83 quadrupole couplings of various elements lay typically 10% from the measured ones, and within 25% four times in five, though small ones can be far off."}, "notes": ["The gradients are for atoms at rest. Vzz is the tensor's principal value of largest size. A coupling is the size of eQVzz/h, for the isotope's tabulated quadrupole moment Q (Stone, IAEA, INDC(NDS)-0833, 2021). A site's number counts its element's sites in the structure's order.", "Our tests had no ²H, and no ¹⁴N in a molecule. Where water or a CH₃, NH₃ or NH₄ group turns, a measured coupling is an average, and can be far smaller.", "The remaining notes are on the crystal's structure and ground state.", "In a crystal of molecules, the gap in r²SCAN+rVV10 was typically 35 to 45% narrower than by G₀W₀ in our tests."], "caution": "Some of these results are doubtful; see the notes after them.", "values": {"sites": {"C1": {"Vzz_1e21_V_per_m2": 3.08, "asymmetry": 0.54}, "C2": {"Vzz_1e21_V_per_m2": 3.81, "asymmetry": 0.41}, "C3": {"Vzz_1e21_V_per_m2": 3.53, "asymmetry": 0.6}, "C4": {"Vzz_1e21_V_per_m2": 3.63, "asymmetry": 0.27}, "C5": {"Vzz_1e21_V_per_m2": 3.66, "asymmetry": 0.03}, "C6": {"Vzz_1e21_V_per_m2": 3.7, "asymmetry": 0.18}, "C7": {"Vzz_1e21_V_per_m2": -0.51, "asymmetry": 0.51}, "C8": {"Vzz_1e21_V_per_m2": 1.15, "asymmetry": 0.85}, "C9": {"Vzz_1e21_V_per_m2": 3.39, "asymmetry": 0.14}, "C10": {"Vzz_1e21_V_per_m2": -0.77, "asymmetry": 0.62}, "H1": {"Vzz_1e21_V_per_m2": 2.46, "asymmetry": 0.05, "isotope": "2H", "quadrupole_coupling_size_MHz": 0.17, "highest_NQR_line_MHz": 0.129}, "H2": {"Vzz_1e21_V_per_m2": 2.59, "asymmetry": 0.05, "isotope": "2H", "quadrupole_coupling_size_MHz": 0.179, "highest_NQR_line_MHz": 0.137}, "H3": {"Vzz_1e21_V_per_m2": 2.88, "asymmetry": 0.03, "isotope": "2H", "quadrupole_coupling_size_MHz": 0.199, "highest_NQR_line_MHz": 0.151}, "H4": {"Vzz_1e21_V_per_m2": 2.8, "asymmetry": 0.05, "isotope": "2H", "quadrupole_coupling_size_MHz": 0.194, "highest_NQR_line_MHz": 0.147}, "H5": {"Vzz_1e21_V_per_m2": 2.58, "asymmetry": 0.05, "isotope": "2H", "quadrupole_coupling_size_MHz": 0.178, "highest_NQR_line_MHz": 0.136}, "H6": {"Vzz_1e21_V_per_m2": 2.62, "asymmetry": 0.07, "isotope": "2H", "quadrupole_coupling_size_MHz": 0.181, "highest_NQR_line_MHz": 0.139}, "H7": {"Vzz_1e21_V_per_m2": 2.71, "asymmetry": 0.05, "isotope": "2H", "quadrupole_coupling_size_MHz": 0.187, "highest_NQR_line_MHz": 0.143}, "H8": {"Vzz_1e21_V_per_m2": 1.06, "asymmetry": 0.36, "isotope": "2H", "quadrupole_coupling_size_MHz": 0.073, "highest_NQR_line_MHz": 0.062}, "H9": {"Vzz_1e21_V_per_m2": 2.69, "asymmetry": 0.02, "isotope": "2H", "quadrupole_coupling_size_MHz": 0.186, "highest_NQR_line_MHz": 0.14}, "H10": {"Vzz_1e21_V_per_m2": 2.7, "asymmetry": 0.07, "isotope": "2H", "quadrupole_coupling_size_MHz": 0.187, "highest_NQR_line_MHz": 0.143}, "H11": {"Vzz_1e21_V_per_m2": 2.74, "asymmetry": 0.02, "isotope": "2H", "quadrupole_coupling_size_MHz": 0.19, "highest_NQR_line_MHz": 0.143}, "H12": {"Vzz_1e21_V_per_m2": 2.67, "asymmetry": 0.06, "isotope": "2H", "quadrupole_coupling_size_MHz": 0.185, "highest_NQR_line_MHz": 0.141}, "H13": {"Vzz_1e21_V_per_m2": 2.66, "asymmetry": 0.07, "isotope": "2H", "quadrupole_coupling_size_MHz": 0.184, "highest_NQR_line_MHz": 0.141}, "H14": {"Vzz_1e21_V_per_m2": 2.59, "asymmetry": 0.02, "isotope": "2H", "quadrupole_coupling_size_MHz": 0.179, "highest_NQR_line_MHz": 0.135}, "H15": {"Vzz_1e21_V_per_m2": 2.65, "asymmetry": 0.03, "isotope": "2H", "quadrupole_coupling_size_MHz": 0.183, "highest_NQR_line_MHz": 0.139}, "H16": {"Vzz_1e21_V_per_m2": 2.34, "asymmetry": 0.03, "isotope": "2H", "quadrupole_coupling_size_MHz": 0.162, "highest_NQR_line_MHz": 0.122}, "H17": {"Vzz_1e21_V_per_m2": 2.69, "asymmetry": 0.03, "isotope": "2H", "quadrupole_coupling_size_MHz": 0.186, "highest_NQR_line_MHz": 0.141}, "H18": {"Vzz_1e21_V_per_m2": 2.72, "asymmetry": 0.03, "isotope": "2H", "quadrupole_coupling_size_MHz": 0.188, "highest_NQR_line_MHz": 0.142}, "O1": {"Vzz_1e21_V_per_m2": -15.4, "asymmetry": 0.14, "isotope": "17O", "quadrupole_coupling_size_MHz": 9.56, "highest_NQR_line_MHz": 2.86}, "O2": {"Vzz_1e21_V_per_m2": -13.7, "asymmetry": 0.45, "isotope": "17O", "quadrupole_coupling_size_MHz": 8.51, "highest_NQR_line_MHz": 2.46}, "O3": {"Vzz_1e21_V_per_m2": -11.1, "asymmetry": 0.78, "isotope": "17O", "quadrupole_coupling_size_MHz": 6.84, "highest_NQR_line_MHz": 1.88}, "O4": {"Vzz_1e21_V_per_m2": 11.3, "asymmetry": 0.19, "isotope": "17O", "quadrupole_coupling_size_MHz": 6.97, "highest_NQR_line_MHz": 2.08}, "O5": {"Vzz_1e21_V_per_m2": -13.4, "asymmetry": 0.4, "isotope": "17O", "quadrupole_coupling_size_MHz": 8.32, "highest_NQR_line_MHz": 2.42}, "O6": {"Vzz_1e21_V_per_m2": -12.1, "asymmetry": 0.66, "isotope": "17O", "quadrupole_coupling_size_MHz": 7.48, "highest_NQR_line_MHz": 2.09}, "N1": {"Vzz_1e21_V_per_m2": 2.14, "asymmetry": 0.35, "Vzz_axis": "towards a neighbouring C", "isotope": "14N", "quadrupole_coupling_size_MHz": 1.06, "highest_NQR_line_MHz": 0.883}, "N2": {"Vzz_1e21_V_per_m2": 2.62, "asymmetry": 0.27, "Vzz_axis": "towards a neighbouring C", "isotope": "14N", "quadrupole_coupling_size_MHz": 1.3, "highest_NQR_line_MHz": 1.06}}}, "structure": {"cell": {"a": 9.571, "b": 6.788, "c": 9.962, "beta": 115.53}, "sites": [["C", "2a", 0.0094, 0, 0.0215], ["C", "2a", 0.0099, 0.976, 0.1555], ["C", "2a", 0.1235, 0.9446, 0.9636], ["C", "2a", 0.1264, 0.8751, 0.2906], ["C", "2a", 0.2446, 0.3586, 0.5599], ["C", "2a", 0.305, 0.4214, 0.723], ["C", "2a", 0.3376, 0.3278, 0.3538], ["C", "2a", 0.3684, 0.4065, 0.507], ["C", "2a", 0.4275, 0.3397, 0.1506], ["C", "2a", 0.4604, 0.4019, 0.3072], ["H", "2a", 0.0237, 0.452, 0.52], ["H", "2a", 0.0885, 0.5335, 0.8295], ["H", "2a", 0.0457, 0.4347, 0.3615], ["H", "2a", 0.0898, 0.5737, 0.0634], ["H", "2a", 0.1248, 0.6209, 0.4757], ["H", "2a", 0.2162, 0.2016, 0.5479], ["H", "2a", 0.2232, 0.3753, 0.2713], ["H", "2a", 0.2542, 0.8288, 0.157], ["H", "2a", 0.337, 0.1664, 0.3549], ["H", "2a", 0.3199, 0.4049, 0.0693], ["H", "2a", 0.3527, 0.8116, 0.8389], ["H", "2a", 0.3795, 0.5669, 0.5065], ["H", "2a", 0.4177, 0.1797, 0.1376], ["H", "2a", 0.4154, 0.048, 0.8568], ["H", "2a", 0.4249, 0.849, 0.6148], ["H", "2a", 0.487, 0.8886, 1.0042], ["H", "2a", 0.4788, 0.349, 0.589], ["H", "2a", 0.4644, 0.5627, 0.3129], ["O", "2a", 0.0948, 0.9846, 0.8337], ["O", "2a", 0.1016, 0.8743, 0.4048], ["O", "2a", 0.2436, 0.7923, 0.287], ["O", "2a", 0.2525, 0.8573, 0.0506], ["O", "2a", 0.2614, 0.5852, 0.7481], ["O", "2a", 0.3999, 0.3058, 0.8171], ["N", "2a", 0.1002, 0.4717, 0.4724], ["N", "2a", 0.4469, 0.9036, 0.8893]], "relaxed_in": "r²SCAN+rVV10", "starting_structure": "a measured one from the Crystallography Open Database"}, "ground_state": {"method": "r²SCAN+rVV10", "program": "dft", "energy_above_hull_meV_per_atom": 123, "magnetic_order": "none"}, "notes_on_the_results": {"notes": ["By Löwdin's projections, N1's p orbital along the axis of Vzz holds 1.27 electrons, and the two across it 1.41 each on average; N2's p orbital along the axis of Vzz holds 1.26 electrons, and the two across it 1.42 each on average. These counts move charge from anions to cations, so they compare only between sites with like neighbours, and to about 0.03 electron. In our tests an imbalance of under 0.2 electron followed the gradient poorly.", "Where the asymmetry is near 1, Vzz's sign and axis say little.", "The remaining notes are on the crystal's structure and ground state.", "Its volume ends 5% smaller than in the measured structure from which it began. The calculation leaves out thermal and zero-point expansion."]}, "run_times": {"this_property": ["r²SCAN+rVV10 single point with electric field gradients (72 atoms, 72 k-points): 48 s on 16 vCPUs (Intel Xeon).", "r²SCAN+rVV10 single point (72 atoms, 72 k-points): 66 s on 16 vCPUs (Intel Xeon).", "Together these used 30 vCPU-minutes."]}}